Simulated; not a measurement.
{"formula": "CaRhPtGa2", "space_group": "I-4m2", "property": "electric field gradients and quadrupole couplings", "method": {"name": "r²SCAN", "program": "dft", "known_error": "These runs use's own PAW data, which differ from the ground state's."}, "notes": ["The gradients are for atoms at rest. Vzz is the tensor's principal value of largest size. A coupling is the size of eQVzz/h, for the isotope's tabulated quadrupole moment Q (Stone, IAEA, INDC(NDS)-0833, 2021).", "Spin–orbit coupling is left out, which can move the gradients at and beside Pt. In our tests it moved some heavy elements' by next to nothing, and Bi's in Bi₂Se₃ by over half.", "We haven't compared a gradient at Pt with measurement, so the known error doesn't cover it."], "caution": "Some of these results are doubtful; see the notes after them.", "values": {"sites": {"Ca": {"Vzz_1e21_V_per_m2": -2.47, "asymmetry": 0.0, "isotope": "43Ca", "quadrupole_coupling_size_MHz": 2.44, "highest_NQR_line_MHz": 0.523}, "Rh": {"Vzz_1e21_V_per_m2": 1.53, "asymmetry": 0.0}, "Pt": {"Vzz_1e21_V_per_m2": 11.9, "asymmetry": 0.0, "Vzz_axis": "along c"}, "Ga": {"Vzz_1e21_V_per_m2": -0.33, "asymmetry": 0.09, "isotope": "69Ga", "quadrupole_coupling_size_MHz": 1.37, "highest_NQR_line_MHz": 0.686}}}, "structure": {"cell": {"a": 4.183, "c": 10.429}, "sites": [["Ca", "2a", 0, 0, 0], ["Rh", "2c", 0, 0.5, 0.25], ["Pt", "2d", 0, 0.5, 0.75], ["Ga", "4e", 0, 0, 0.3765]], "relaxed_in": "r²SCAN", "starting_structure": "a calculated one from the Alexandria database"}, "ground_state": {"method": "r²SCAN", "program": "dft", "energy_above_hull_meV_per_atom": 31, "magnetic_order": "none"}, "notes_on_the_results": {"notes": ["By Löwdin's projections in the DFT code, Pt's d orbitals hold 8.99 electrons, and dxy + dx²−y² − (dxz + dyz)/2 − dz² is −0.07, with z along the axis of Vzz. These counts move charge from anions to cations, so they compare only between sites with like neighbours, and to about 0.03 electron. A positive imbalance makes Vzz more positive, but uneven p orbitals, which aren't counted, often outweigh it.", "The gradient at Pt is what is left of large parts that cancel.", "At Ca, Rh and Ga, a coarser mesh of k-points may change the gradient by up to a quarter, or by 0.04 × 10²¹ V/m² where it is small."]}, "run_times": {"this_property": ["r²SCAN single point with electric field gradients (5 atoms, 4,608 k-points): 71 s on 4 vCPUs (Intel Xeon).", "r²SCAN single point with electric field gradients on a coarser k-mesh as a check (5 atoms, 2,025 k-points): 24 s on 4 vCPUs (Intel Xeon).", "r²SCAN single point (5 atoms, 972 k-points): 33 s on 4 vCPUs (Intel Xeon).", "Together these used 8.5 vCPU-minutes."]}}